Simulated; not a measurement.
{"formula": "SrZr(PO4)2", "space_group": "C2/m", "property": "refractive index and optical absorption", "method": {"name": "r²SCAN by independent particles, moved to HSE06's gap, without excitons, local fields, phonons or spin–orbit coupling", "program": "dft", "known_error": "In our tests on 54 crystals with direct gaps over 1.2 eV, it missed the refractive index measured below the gap by 3% on average, while Abbe numbers were about a quarter too high, and absorption near the edge was often only half the measured."}, "notes": ["Coordinates of k are in the reciprocal axes of the conventional cell.", "The remaining notes are on the crystal's structure and ground state.", "The gap in r²SCAN is typically 20 to 30% too narrow, by our tests."], "structure": {"cell": {"a": 8.324, "b": 5.339, "c": 7.554, "beta": 92.3}, "sites": [["Sr", "2a", 0, 0, 0], ["Zr", "2c", 0, 0, 0.5], ["P", "4i", 0.3639, 0, 0.7294], ["O", "4i", 0.2366, 0, 0.5765], ["O", "4i", 0.2974, 0, 0.9116], ["O", "8j", 0.0303, 0.2633, 0.2958]], "relaxed_in": "r²SCAN", "starting_structure": "a calculated one from the Open Quantum Materials Database"}, "values": {"refractive_index_at_long_wavelengths": 1.68, "electronic_permittivity": 2.82, "refractive_index_at_589_nm": 1.7, "refractive_index_at_589_nm_by_polarisation": {"along b": 1.67, "at 40° from a": 1.69, "at 42° from c": 1.72}, "birefringence_at_long_wavelengths": 0.047, "birefringence_at_589_nm": 0.05, "abbe_number": 54, "onset_of_direct_absorption_at_1_per_μm_eV": 6.01, "onset_above_band_gap_eV": 0.1, "onset_of_direct_absorption_at_10_per_μm_eV": 6.58, "direct_absorption_at_589_nm_per_μm": 0, "efficiency_of_an_ideal_solar_cell_0.5_μm_thick_by_direct_absorption_percent": 0.0}, "ground_state": {"method": "r²SCAN", "program": "dft", "energy_above_hull_meV_per_atom": 10, "magnetic_order": "none"}, "notes_on_the_results": {"notes": ["Every transition is moved up by 1.20 eV, which makes the least direct gap 5.91 eV, as in HSE06. That is also its band gap.", "The transition across r²SCAN's least direct gap, at the zone-boundary point k = (1, 0, 0), is forbidden or nearly so: its Kane energy 2|p|²/m is under 0.01 eV. The first transition at that point whose mean Kane energy is 1 eV or more lies 1.61 eV higher.", "Some polarisation reaches 1 per μm at 5.97 eV, and at 6.42 eV all of them do, a spread of 0.45 eV. The first polarisation lies along b and the last nearly perpendicular to the bc plane, 90° apart.", "Up to 13 eV, the mean ε₂, smoothed, has peaks of 2.9 at 7.1 eV and 3.5 at 11.7 eV.", "The onsets share the error of HSE06's gap. In our tests on crystals other than halides to which it gave 4 to 6 eV, HSE06 missed 14 measured band gaps by 0.4 eV on average, nearly always too narrow, and 28 edges of absorption by as much, either way.", "The remaining notes are on the crystal's structure and ground state.", "Another structure of this formula, one from the Materials Project in space group P-1, lies 6 meV per atom below the crystal."]}, "run_times": {"this_property": ["HSE06 single point with band energies (12 atoms, 36 k-points, bands at 5 k-points): 16 s on 16 vCPUs (AMD EPYC).", "r²SCAN single point with independent-particle optics, 2 runs (12 atoms, 96 k-points): 13 s (1 k-point for the optics, 34 empty bands) and 2.0 min (47 empty bands) on 4 vCPUs (AMD EPYC).", "Together these used 13 vCPU-minutes."]}}